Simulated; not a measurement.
{"formula": "Ni8BAs2", "space_group": "C2/m", "property": "Bader charges", "method": {"name": "r²SCAN, with Bader's analysis of the density", "program": "our DFT code", "known_error": "In our tests on over 100 crystals, our DFT code's and VASP's mean charges of an element differed by 0.01 e in the median, and by about 0.3 e at most, in perchlorates, where our DFT code's match a calculation with all the electrons."}, "notes": ["Sites are numbered by element in the order of the structure's list, and are given only where an element's atoms differ by 0.05 e or more.", "A Bader charge is not an oxidation state: in a salt it's usually smaller, and in an alloy it also counts how the atoms share the space.", "Our own script averages the atoms' charges, and gives any maximum of the density on a bond between two like atoms of a non-metal or metalloid to those atoms.", "Electrons between the atoms, as in an electride, count as an atom's unless the density has a maximum there."], "values": {"mean_charges_e": {"Ni": 0.08, "B": -0.19, "As": -0.22}, "charges_of_unlike_sites_e": {"Ni1": 0.05, "Ni2": 0.05, "Ni3": 0.11, "Ni4": 0.1}, "mean_basin_volumes_Å3": {"Ni": 10.4, "B": 7.5, "As": 13.8}}, "structure": {"cell": {"a": 12.958, "b": 3.839, "c": 5.102, "beta": 110.93}, "sites": [["Ni", "4i", 0.0967, 0, 0.4057], ["Ni", "4i", 0.1463, 0, 0.945], ["Ni", "4i", 0.3004, 0, 0.7289], ["Ni", "4i", 0.4842, 0, 0.2131], ["B", "2a", 0, 0, 0], ["As", "4i", 0.3259, 0, 0.3093]], "relaxed_in": "r²SCAN", "starting_structure": "a calculated one from the Alexandria database"}, "ground_state": {"method": "r²SCAN", "program": "our DFT code", "energy_above_hull_meV_per_atom": 74, "magnetic_order": "none"}, "run_times": {"this_property": ["Our DFT code, r²SCAN single point with Bader charges (11 atoms, 800 k-points): 51 s on 16 vCPUs (Intel Xeon)."]}}